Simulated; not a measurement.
{"formula": "SnF2", "space_group": "Cc", "property": "electric field gradients and quadrupole couplings", "method": {"name": "r²SCAN+rVV10", "program": "dft", "known_error": "In our tests on 74 crystals, 83 quadrupole couplings of various elements lay typically 10% from the measured ones, and within 25% four times in five, though small ones can be far off."}, "notes": ["The gradients are for atoms at rest. Vzz is the tensor's principal value of largest size. A site's number counts its element's sites in the structure's order.", "Spin–orbit coupling is left out, which can move the gradients at and beside Sn. In our tests it moved some heavy elements' by next to nothing, and Bi's in Bi₂Se₃ by over half.", "The remaining notes are on the crystal's structure and ground state.", "The gap of a halide in r²SCAN+rVV10 is typically 25 to 35% too narrow, by our tests."], "caution": "The crystal's structure or ground state is in some doubt; see the notes after the results.", "structure": {"cell": {"a": 14.056, "b": 5.24, "c": 5.907, "beta": 109.58}, "sites": [["Sn", "4a", 0, 0.2362, 0], ["Sn", "4a", 0.2355, 0.2689, 0.6935], ["F", "4a", 0.0936, 0.0881, 0.5], ["F", "4a", 0.128, 0.3948, 0.8953], ["F", "4a", 0.2576, 0.0974, 0.3615], ["F", "4a", 0.433, 0.3916, 0.1461]], "relaxed_in": "r²SCAN+rVV10", "starting_structure": "a calculated one from the Alexandria database"}, "values": {"sites": {"Sn1": {"Vzz_1e21_V_per_m2": -19.8, "asymmetry": 0.17}, "Sn2": {"Vzz_1e21_V_per_m2": -15.5, "asymmetry": 0.07}, "F1": {"Vzz_1e21_V_per_m2": 10.9, "asymmetry": 0.49, "Vzz_axis": "at 16° to its shortest bond (to Sn)"}, "F2": {"Vzz_1e21_V_per_m2": 6.07, "asymmetry": 0.61, "Vzz_axis": "at 16° to its shortest bond (to Sn)"}, "F3": {"Vzz_1e21_V_per_m2": 7.86, "asymmetry": 0.38, "Vzz_axis": "at 18° to its shortest bond (to Sn)"}, "F4": {"Vzz_1e21_V_per_m2": 7.79, "asymmetry": 0.49, "Vzz_axis": "at 15° to its shortest bond (to Sn)"}}}, "ground_state": {"method": "r²SCAN+rVV10", "program": "dft", "energy_above_hull_meV_per_atom": 38, "magnetic_order": "none"}, "notes_on_the_results": {"notes": ["By Löwdin's projections, F1's p orbital along the axis of Vzz holds 1.76 electrons, and the two across it 1.93 each on average; F3's p orbital along the axis of Vzz holds 1.78 electrons, and the two across it 1.93 each on average; F4's p orbital along the axis of Vzz holds 1.78 electrons, and the two across it 1.92 each on average. These counts move charge from anions to cations, so they compare only between sites with like neighbours, and to about 0.03 electron. In our tests an imbalance of under 0.2 electron followed the gradient poorly.", "The remaining notes are on the crystal's structure and ground state.", "The crystal's relaxation moved far from the starting structure.", "The crystal lies 38 meV per atom above another structure of this formula, one from our own calculations in space group Pbcn.", "Another structure of this formula, a measured one (COD 1523455) in space group C2/c, lies 33 meV per atom below the crystal."]}, "run_times": {"this_property": ["r²SCAN+rVV10 single point with electric field gradients (12 atoms, 200 k-points): 11 s on 16 vCPUs (AMD EPYC).", "r²SCAN+rVV10 single point (12 atoms, 200 k-points): 17 s on 16 vCPUs (AMD EPYC).", "Together these used 7.5 vCPU-minutes."]}}